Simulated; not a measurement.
{"formula": "C18H11BrN3O4Re", "space_group": "P-1", "property": "electric field gradients and quadrupole couplings", "method": {"name": "r²SCAN+rVV10", "program": "dft", "known_error": "In our tests on 74 crystals, 83 quadrupole couplings of various elements lay typically 10% from the measured ones, and within 25% four times in five, though small ones can be far off."}, "notes": ["The gradients are for atoms at rest. Vzz is the tensor's principal value of largest size. A coupling is the size of eQVzz/h, for the isotope's tabulated quadrupole moment Q (Stone, IAEA, INDC(NDS)-0833, 2021). A site's number counts its element's sites in the structure's order. The gradients are calculated with harder PAW data than usual, which can change the gradients at elements other than Re by about a tenth.", "Spin–orbit coupling is left out, which can move the gradients at and beside Re. In our tests it moved some heavy elements' by next to nothing, and Bi's in Bi₂Se₃ by over half.", "Our tests had no ²H, and no ¹⁴N in a molecule. Where water or a CH₃, NH₃ or NH₄ group turns, a measured coupling is an average, and can be far smaller.", "The remaining notes are on the crystal's structure and ground state.", "In a crystal of molecules, the gap in r²SCAN+rVV10 was typically 35 to 45% narrower than by G₀W₀ in our tests."], "caution": "Some of these results are doubtful; see the notes after them.", "structure": {"cell": {"a": 7.517, "b": 8.886, "c": 13.301, "alpha": 99.8, "beta": 92.97, "gamma": 101.59}, "sites": [["Re", "2i", 0.1365, 0.3689, 0.245], ["C", "2i", 0.0076, 0.1761, 0.2721], ["C", "2i", 0.0213, 0.2401, 0.8674], ["C", "2i", 0.0524, 0.815, 0.9682], ["C", "2i", 0.0611, 0.5349, 0.7208], ["C", "2i", 0.0793, 0.8551, 0.0739], ["C", "2i", 0.1461, 0.3715, 0.9173], ["C", "2i", 0.1673, 0.406, 0.0238], ["C", "2i", 0.202, 0.7979, 0.4792], ["C", "2i", 0.223, 0.424, 0.3878], ["C", "2i", 0.2914, 0.5463, 0.0814], ["C", "2i", 0.3475, 0.8249, 0.5536], ["C", "2i", 0.3831, 0.7449, 0.351], ["C", "2i", 0.3953, 0.7046, 0.239], ["C", "2i", 0.3983, 0.6501, 0.031], ["C", "2i", 0.4621, 0.2259, 0.5807], ["C", "2i", 0.4894, 0.2148, 0.9126], ["C", "2i", 0.4916, 0.1884, 0.8065], ["C", "2i", 0.5184, 0.814, 0.523], ["O", "2i", 0.0702, 0.9441, 0.7134], ["O", "2i", 0.1802, 0.4754, 0.6977], ["O", "2i", 0.2678, 0.4529, 0.4742], ["O", "2i", 0.3842, 0.1092, 0.9563], ["N", "2i", 0.0684, 0.3127, 0.0805], ["N", "2i", 0.2176, 0.7582, 0.3794], ["N", "2i", 0.2902, 0.5703, 0.1849], ["H", "2i", 0.0016, 0.2139, 0.7844], ["H", "2i", 0.0666, 0.8078, 0.5004], ["H", "2i", 0.1296, 0.8859, 0.9201], ["H", "2i", 0.1792, 0.9592, 0.1094], ["H", "2i", 0.2269, 0.4464, 0.873], ["H", "2i", 0.3271, 0.853, 0.6339], ["H", "2i", 0.332, 0.239, 0.6084], ["H", "2i", 0.3969, 0.1442, 0.0316], ["H", "2i", 0.3954, 0.6292, 0.9484], ["H", "2i", 0.3659, 0.1644, 0.4206], ["H", "2i", 0.4099, 0.0829, 0.7601], ["Br", "2i", 0.4223, 0.2387, 0.1999]], "relaxed_in": "r²SCAN+rVV10", "starting_structure": "a measured one from the Crystallography Open Database"}, "values": {"sites": {"Re": {"Vzz_1e21_V_per_m2": 18.6, "asymmetry": 0.54, "Vzz_axis": "towards a neighbouring C", "isotope": "187Re", "quadrupole_coupling_size_MHz": 871, "highest_NQR_line_MHz": 248}, "C1": {"Vzz_1e21_V_per_m2": -7.13, "asymmetry": 0.03}, "C2": {"Vzz_1e21_V_per_m2": 4.79, "asymmetry": 0.08}, "C3": {"Vzz_1e21_V_per_m2": 3.63, "asymmetry": 0.85}, "C4": {"Vzz_1e21_V_per_m2": -7.12, "asymmetry": 0.04}, "C5": {"Vzz_1e21_V_per_m2": 3.9, "asymmetry": 0.06}, "C6": {"Vzz_1e21_V_per_m2": 3.68, "asymmetry": 0.17}, "C7": {"Vzz_1e21_V_per_m2": 2.74, "asymmetry": 0.9}, "C8": {"Vzz_1e21_V_per_m2": 3.64, "asymmetry": 0.43}, "C9": {"Vzz_1e21_V_per_m2": -7.52, "asymmetry": 0.02}, "C10": {"Vzz_1e21_V_per_m2": 2.85, "asymmetry": 0.82}, "C11": {"Vzz_1e21_V_per_m2": 3.85, "asymmetry": 0.08}, "C12": {"Vzz_1e21_V_per_m2": 2.77, "asymmetry": 0.5}, "C13": {"Vzz_1e21_V_per_m2": 3.44, "asymmetry": 0.75}, "C14": {"Vzz_1e21_V_per_m2": 2.61, "asymmetry": 0.09}, "C15": {"Vzz_1e21_V_per_m2": 3.57, "asymmetry": 0.13}, "C16": {"Vzz_1e21_V_per_m2": -4.23, "asymmetry": 0.64}, "C17": {"Vzz_1e21_V_per_m2": 2.79, "asymmetry": 0.09}, "C18": {"Vzz_1e21_V_per_m2": 4.39, "asymmetry": 0.1}, "O1": {"Vzz_1e21_V_per_m2": 0.77, "asymmetry": 0.58, "isotope": "17O", "quadrupole_coupling_size_MHz": 0.475, "highest_NQR_line_MHz": 0.135}, "O2": {"Vzz_1e21_V_per_m2": -0.85, "asymmetry": 0.6, "isotope": "17O", "quadrupole_coupling_size_MHz": 0.526, "highest_NQR_line_MHz": 0.149}, "O3": {"Vzz_1e21_V_per_m2": -0.6, "asymmetry": 0.94, "isotope": "17O", "quadrupole_coupling_size_MHz": 0.373, "highest_NQR_line_MHz": 0.1}, "O4": {"Vzz_1e21_V_per_m2": 14.3, "asymmetry": 0.57, "isotope": "17O", "quadrupole_coupling_size_MHz": 8.87, "highest_NQR_line_MHz": 2.52}, "N1": {"Vzz_1e21_V_per_m2": -5.41, "asymmetry": 0.03, "isotope": "14N", "quadrupole_coupling_size_MHz": 2.68, "highest_NQR_line_MHz": 2.03}, "N2": {"Vzz_1e21_V_per_m2": -9.78, "asymmetry": 0.3, "isotope": "14N", "quadrupole_coupling_size_MHz": 4.83, "highest_NQR_line_MHz": 3.99}, "N3": {"Vzz_1e21_V_per_m2": -4.55, "asymmetry": 0.55, "isotope": "14N", "quadrupole_coupling_size_MHz": 2.25, "highest_NQR_line_MHz": 2.0}, "H1": {"Vzz_1e21_V_per_m2": 2.64, "asymmetry": 0.05, "isotope": "2H", "quadrupole_coupling_size_MHz": 0.182, "highest_NQR_line_MHz": 0.139}, "H2": {"Vzz_1e21_V_per_m2": 2.73, "asymmetry": 0.07, "isotope": "2H", "quadrupole_coupling_size_MHz": 0.188, "highest_NQR_line_MHz": 0.145}, "H3": {"Vzz_1e21_V_per_m2": 2.67, "asymmetry": 0.08, "isotope": "2H", "quadrupole_coupling_size_MHz": 0.185, "highest_NQR_line_MHz": 0.142}, "H4": {"Vzz_1e21_V_per_m2": 2.65, "asymmetry": 0.06, "isotope": "2H", "quadrupole_coupling_size_MHz": 0.183, "highest_NQR_line_MHz": 0.14}, "H5": {"Vzz_1e21_V_per_m2": 2.78, "asymmetry": 0.07, "isotope": "2H", "quadrupole_coupling_size_MHz": 0.192, "highest_NQR_line_MHz": 0.147}, "H6": {"Vzz_1e21_V_per_m2": 2.83, "asymmetry": 0.05, "isotope": "2H", "quadrupole_coupling_size_MHz": 0.195, "highest_NQR_line_MHz": 0.149}, "H7": {"Vzz_1e21_V_per_m2": 2.76, "asymmetry": 0.07, "isotope": "2H", "quadrupole_coupling_size_MHz": 0.191, "highest_NQR_line_MHz": 0.146}, "H8": {"Vzz_1e21_V_per_m2": 3.06, "asymmetry": 0.16, "isotope": "2H", "quadrupole_coupling_size_MHz": 0.211, "highest_NQR_line_MHz": 0.167}, "H9": {"Vzz_1e21_V_per_m2": 2.72, "asymmetry": 0.1, "isotope": "2H", "quadrupole_coupling_size_MHz": 0.188, "highest_NQR_line_MHz": 0.146}, "H10": {"Vzz_1e21_V_per_m2": 2.77, "asymmetry": 0.04, "isotope": "2H", "quadrupole_coupling_size_MHz": 0.191, "highest_NQR_line_MHz": 0.146}, "H11": {"Vzz_1e21_V_per_m2": 2.79, "asymmetry": 0.08, "isotope": "2H", "quadrupole_coupling_size_MHz": 0.192, "highest_NQR_line_MHz": 0.148}, "Br": {"Vzz_1e21_V_per_m2": 24.3, "asymmetry": 0.25, "isotope": "79Br", "quadrupole_coupling_size_MHz": 181, "highest_NQR_line_MHz": 91.5}}}, "ground_state": {"method": "r²SCAN+rVV10", "program": "dft", "energy_above_hull_meV_per_atom": 231, "magnetic_order": "none"}, "notes_on_the_results": {"notes": ["By Löwdin's projections, Re's d orbitals hold 5.86 electrons, and dxy + dx²−y² − (dxz + dyz)/2 − dz² is −0.04, with z along the axis of Vzz. These counts move charge from anions to cations, so they compare only between sites with like neighbours, and to about 0.03 electron. A positive imbalance makes Vzz more positive, but uneven p orbitals, which aren't counted, often outweigh it.", "Where the asymmetry is near 1, Vzz's sign and axis say little."]}, "run_times": {"this_property": ["r²SCAN+rVV10 single point with electric field gradients (76 atoms, 60 k-points, 800 eV cutoff): 2.9 min on 16 vCPUs (Intel Xeon).", "r²SCAN+rVV10 single point (76 atoms, 60 k-points): 97 s on 16 vCPUs (Intel Xeon).", "Together these used 72 vCPU-minutes."]}}